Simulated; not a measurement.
{"formula": "NaZr2(PO4)3", "space_group": "R-3c", "property": "effective masses", "method": {"name": "r²SCAN without spin–orbit coupling or phonons, as the bare bands' conductivity masses, averaged over each edge's carriers at 300 K", "program": "The DFT code and BoltzTraP2 26.3.1"}, "notes": ["A carrier's mass is the harmonic mean over directions.", "The distance to the next band is the least at one k-point, among the states within 0.1 eV of the edge.", "The remaining notes are on the crystal's structure and ground state.", "The gap in r²SCAN is typically 20 to 30% too narrow, by our tests."], "caution": "Some of these results are doubtful; see the notes after them.", "structure": {"cell": {"a": 8.857, "c": 22.667}, "sites": [["Na", "6b", 0, 0, 0], ["Zr", "12c", 0, 0, 0.1447], ["P", "18e", 0.2917, 0, 0.25], ["O", "36f", 0.0117, 0.1985, 0.1947], ["O", "36f", 0.0231, 0.1934, 0.9145]], "relaxed_in": "r²SCAN", "starting_structure": "a measured one from the Crystallography Open Database"}, "values": {"electron_mass_mₑ": 9.2, "electron_masses_by_direction_mₑ": {"in the ab plane": 10, "along c": 7.5}, "electron_density_of_states_mass_mₑ": 9.8, "effective_density_of_conduction_states_at_300_K_per_cm3": 7.7e+20, "conduction_bottom_at": "Γ", "distance_to_the_next_conduction_band_eV": 0.0, "hole_mass_mₑ": 2.2, "hole_masses_by_direction_mₑ": {"in the ab plane": 1.6, "along c": 7.0}, "hole_density_of_states_mass_mₑ": 2.5, "effective_density_of_valence_states_at_300_K_per_cm3": 1e+20, "valence_top_at": "Γ", "distance_to_the_next_valence_band_eV": 0.0}, "ground_state": {"method": "r²SCAN", "program": "dft", "energy_above_hull_meV_per_atom": 0, "magnetic_order": "none"}, "notes_on_the_results": {"on_the_method": {"known_error": "We have no test on bands as narrow as its electrons', whose masses depend strongly on the functional, and whose real carriers often hop as small polarons, while in our tests the holes' masses of nine semiconductors were 13% off HSE06's."}}, "run_times": {"this_property": ["r²SCAN single point with band energies, 6 runs (36 atoms, 25 k-points): from 9 s (bands at 19 k-points) to 82 s (bands at 320 k-points) on 16 vCPUs (AMD EPYC), summing to 3.5 min.", "r²SCAN single point with band energies (36 atoms, 25 k-points, bands at 1 k-point): 12 s on 4 vCPUs (AMD EPYC).", "BoltzTraP2, band interpolation and Boltzmann transport (36 atoms, 13 bands, 193 irreducible k-points): 11 s on 4 vCPUs (AMD EPYC).", "Together these used 58 vCPU-minutes."]}}